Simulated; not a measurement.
{"formula": "SnS2", "space_group": "P-3m1", "property": "spin–orbit splittings at the band edges", "method": {"name": "r²SCAN with spin–orbit coupling", "program": "dft", "known_error": "In our tests on 11 semiconductors with no atom heavier than tellurium, r²SCAN's split-off energies were typically 5% under the measured ones (in Carrier and Wei, arXiv:cond-mat/0403409), while its gaps are usually too narrow, and its spin splittings have had only one test against measurement (Sakano et al., arXiv:1205.3005)."}, "notes": ["The bands, and so the gap, were made self-consistent with spin–orbit coupling, with no atom moved.", "The crystal has an inversion, which with time reversal keeps every level twofold, so no band's spins are split.", "Coordinates of k are in the reciprocal axes of the conventional cell.", "The remaining notes are on the crystal's structure and ground state.", "The gap in r²SCAN+rVV10 is typically 20 to 30% too narrow, by our tests."], "values": {"r²SCAN_gap_without_the_coupling_eV": 1.75, "r²SCAN_gap_with_the_coupling_eV": 1.75, "valence_top_at": "near k = (0.07, 0.07, 0)", "conduction_bottom_at": "near k = (0, 0.46, 0.32)", "valence_spin_splitting_meV": 0, "valence_spin_splitting_coefficient_α_eV_Å": 0, "conduction_spin_splitting_meV": 0, "conduction_spin_splitting_coefficient_α_eV_Å": 0}, "measured": ["The measured band gap is 2.34 eV, an indirect gap, extrapolated to 0 K, by optical absorption, on a single crystal, taken here to be of the form with space group P-3m1 (Kudrynskyi et al., Advanced Functional Materials, 2020).", "A measured gap includes the effects of vibrations and of spin–orbit coupling, which usually narrow it, and an optical one is lower again by the exciton's binding. Where the gap is indirect, a value that isn't said to be direct or indirect may be the lowest direct gap.", "Measured: band gap 2.2 eV (2H, indirect).", "Measured: band gap 2.1 eV (berndtite).", "Measured: band gap 2.48 eV (2H polytype, hexagonal layered, single crystal, 0 K, FTIR optical absorption)."], "structure": {"cell": {"a": 3.661, "c": 5.965}, "sites": [["Sn", "1a", 0, 0, 0], ["S", "2d", "1/3", "2/3", 0.2455]], "relaxed_in": "r²SCAN+rVV10", "starting_structure": "a measured one from the Crystallography Open Database"}, "ground_state": {"method": "r²SCAN+rVV10", "program": "dft", "energy_above_hull_meV_per_atom": 0, "magnetic_order": "none"}, "notes_on_the_results": {"notes": ["Without the coupling, neither edge is a threefold level that lies clear of the other bands, so no split-off energy is given."]}, "run_times": {"this_property": ["r²SCAN single point, 2 runs (3 atoms): 1 s (196 k-points) and 3 s (700 k-points) on 4 vCPUs (Intel Xeon 6975P-C).", "r²SCAN single point with band energies, 3 runs (3 atoms, 196 k-points): from 2 s (bands at 32 k-points) to 3 s (bands at 127 k-points) on 4 vCPUs, summing to 7 s.", "r²SCAN+SOC single point with band energies (3 atoms, 196 k-points, with a search for the band edges): 23 s on 4 vCPUs (Intel Xeon).", "Together these used 2.3 vCPU-minutes."]}}